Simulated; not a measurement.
{"step": "chain-C6* → 2 CCC*", "abbreviations": {"chain-C6": "a chain of bare carbon atoms, C6"}, "face": "NiAl(110)", "about": "Part of a survey of atoms and small clusters of C, B, Si and P, some with N or O, which a precursor or co-reactant might leave in the thermal atomic layer deposition of NiAl on itself. The slab was cut from the crystal at rev-vdW-DF2's lattice (a = 2.881 Å), and is 6.2 Å thick, with its lowest 50% of atoms held and Al and Ni outermost. In rev-vdW-DF2 it had the lowest surface energy of 8 endings of 5 low-index faces that aren't polar, each in its smallest cell, at chemical potentials midway between those of the film's equilibria with its two neighbouring solids. In rev-vdW-DF2's tests of this slab with Cl, CO and an adatom, a finer k-mesh than the energies' moved an energy of adsorption by up to 0.02 eV (1.2%), a wider cell (where the site was the same) by 0.01 eV (1.1%), and more held layers by 0.04 eV (2.9%), where the percentages are of those energies' mean size.", "method": "Plane-wave PAW DFT in our DFT code. rev-vdW-DF2 made the structures and vibrations, from starts that learned potentials proposed, and r²SCAN+rVV10, optB88-vdW and RPBE are single points on those structures. optB88-vdW is close kin to rev-vdW-DF2, so their agreement shows little, and RPBE has no dispersion, so it binds large fragments too weakly. A star marks what is adsorbed. Each fragment is alone in its cell on a clean face, where a film that grows is crowded and rough. Energies are electronic, with no zero-point energy unless they say so. The slab is Al32Ni32, with its lowest 32 atoms held, in a cell of 0.94 nm² by 22.5 Å, with a dipole correction. Its k-mesh is 2×2 shifted for structures and 3×3 for energies, which are extrapolated from a Gaussian smearing of 0.2 eV. Each energy had a search for lower electronic states. rev-vdW-DF2's also tested for a magnet, and the other methods have spin only where it found one. Wavenumbers are with the slab held still, so by the reduced mass the stretch of a bond to one of its atoms is too low, by up to about half where that atom is much the lighter. Reactants and products are each at their lowest found, and apart, from runs that aren't among those timed here. Atoms count as bonded within 1.22 times the sum of their covalent radii plus 0.1 Å, and hollows of different stacking aren't told apart.", "search": "The learned potential PET-MAD began 18 scans and 40 guesses with the bonds half made, and refined the lowest, which it also tried at 24 other places. Another learned potential climbed from 32 copies of the lowest tops. DFT tried 2 of the lowest paths, and a lower one may exist. Moves between sites and conformers are taken to be faster than the step. One calculator jumped between all these structures, which is the likely cause of any warning on its trajectory's energy.", "known_errors": ["Against 15 barriers of small molecules on Ru, Rh, Ir and NiAl, derived from measurements (three are those of functionals that match molecular beams, one of them RPBE), the mean absolute error was 0.41 eV (46% of the mean size) in rev-vdW-DF2, 0.50 (55%) in r²SCAN+rVV10, 0.35 (39%) in optB88-vdW and 0.16 (18%) in RPBE. On average rev-vdW-DF2 put the 7 from the gas 0.56 eV (77%) too low, the 5 splittings on the surface 0.29 eV (31%) too low and the 3 recombinations 0.28 eV (22%) too high. In rev-vdW-DF2, 29 differences between them of over 0.2 eV (0.87 on average) were 58% off, and 86% had the right sign. So rev-vdW-DF2 missed our pass mark (0.2 eV and 25%, with differences under 50% off and 85% right in sign). RPBE met it. Trends between faces are barely tested. No measured case had a halogen, a precursor or a large ligand, or was on Mo or a silicide.", "No measured case had B, Si, P, a bare cluster or a C–C scission, and the error in an energy of formation grows with each atom.", "A random 162 steps were searched again on PET-MAD alone, about three times as hard and from another seed. In rev-vdW-DF2 its top was over 0.1 eV lower (about 14% of a typical barrier) in 24, and that much higher in 11. Only 10 of the lower ones were converged saddles that lead to the products, and those were at most 0.5 eV lower.", "As a test of the program alone, VASP made r²SCAN+rVV10 single points on the same structures for 1099 steps of smaller fragments without spin. Its barriers differed from our DFT code's by a mean 0.004 eV (0.6% of their mean size), and by at most 0.03."], "outcome": "The top is a saddle that was converged on DFT's forces, with a negative curvature along its mode. DFT relaxations from its two sides gave the structures before and after it. Those could stop at 0.05 eV/Å, so either may be a shelf and no true minimum.", "top_above_the_reactants_eV": {"rev-vdW-DF2": 1.44, "r²SCAN+rVV10": 1.35, "optB88-vdW": 1.44, "RPBE": 1.72, "range": "0.37 eV, 25% of their mean size (0.09 eV without RPBE)"}, "reaction_energy_eV": {"rev-vdW-DF2": 0.64, "r²SCAN+rVV10": 0.42, "optB88-vdW": 0.56, "RPBE": 0.95, "range": "0.53 eV, 82% of their mean size (0.22 eV without RPBE)", "signs": "agree"}, "rates": {"about": "By transition-state theory, at kT/h over the highest in free energy of the top and the two sides, with no tunnelling, diffusion or count of equivalent paths. Where two fragments meet, a constant is per site, and is to be multiplied by both coverages. The adsorbate's atoms vibrate harmonically on a rigid slab, with imaginary modes and those under 50 cm⁻¹ raised to that, which understates the entropy of what is loosely bound.", "°C": [200, 300, 400], "forward": {"rev-vdW-DF2_zero_point_change_to_the_top_eV": -0.05, "rev-vdW-DF2_prefactor_over_the_top_at_300_°C_per_s": "7.3e+11", "log10_rate_constant_per_s": {"rev-vdW-DF2": [-3.0, -0.4, 1.4], "r²SCAN+rVV10": [-2.0, 0.4, 2.1], "optB88-vdW": [-2.9, -0.4, 1.4], "RPBE": [-6.0, -2.9, -0.7], "range": [4.0, 3.3, 2.8], "range_without_RPBE": [1.0, 0.8, 0.7]}}, "backward": {"rev-vdW-DF2_zero_point_change_to_the_top_eV": -0.05, "rev-vdW-DF2_prefactor_over_the_top_at_300_°C_per_s": "1.4e+13", "log10_rate_constant_per_s": {"rev-vdW-DF2": [5.1, 6.6, 7.6], "r²SCAN+rVV10": [3.7, 5.4, 6.6], "optB88-vdW": [4.3, 5.9, 7.0], "RPBE": [5.4, 6.8, 7.8], "range": [1.7, 1.4, 1.2], "range_without_RPBE": [1.4, 1.2, 1.0]}}}, "in_rev-vdW-DF2": {"apart": {"chain-C6*": "C to 1 Al and 2 Ni (×2); C to 1 Ni (×2)", "CCC*": "C to 1 Al and 2 Ni; C to 1 Al and 1 Ni; C to 2 Al and 1 Ni"}, "along_the_path": {"before": {"eV_against_the_top_on_the_structures_mesh": -1.43, "parting_C3–C4_Å": 1.47, "bonded": "C to 2 Al and 2 Ni (×2); C to 1 Ni (×2); C to 1 Al and 1 Ni (×2)"}, "top": {"eV_against_the_top_on_the_structures_mesh": 0.0, "parting_C3–C4_Å": 2.31, "bonded": "C to 2 Al and 2 Ni (×2); C to 1 Al and 1 Ni (×4)"}, "after": {"eV_against_the_top_on_the_structures_mesh": -0.78, "parting_C3–C4_Å": 3.87, "bonded": "C to 1 Al and 2 Ni (×2); C to 1 Al and 1 Ni (×2); C to 2 Al and 1 Ni (×2)"}}, "at_the_top": {"bonds_to_the_slab_Å": {"C1–Ni(s)": [1.9, 2.13], "C1–Al(s)": [2.06, 2.49], "C2–Ni(s)": [2.03], "C2–Al(s)": [2.4], "C3–Al(s)": [1.99], "C3–Ni(s)": [2.17], "C4–Al(s)": [1.99], "C4–Ni(s)": [2.17], "C5–Ni(s)": [2.03], "C5–Al(s)": [2.41], "C6–Ni(s)": [1.9, 2.13], "C6–Al(s)": [2.06, 2.48]}, "own_bonds_Å": {"C1–C2": 1.34, "C2–C3": 1.32, "C4–C5": 1.32, "C5–C6": 1.34}, "bader_charge_e": -3.84, "bader_charges_e": {"C1": -0.83, "C2": -0.51, "C3": -0.58, "C4": -0.58, "C5": -0.51, "C6": -0.83}, "work_function_eV": {"clean": 4.89, "with_it": 5.09}, "d_band_centre_of_the_bonded_atoms_when_clean_eV": -1.53, "largest_move_of_a_slab_atom_Å": 0.26, "wavenumbers_cm-1": "353i 144 217 226 302 309 346 347 398 400 430 452 511 517 1179 1186 1563 1624", "structure_Å": "C1 0.00 0.00 1.02; C2 1.16 0.41 1.55; C3 2.26 1.16 1.54; C4 1.52 3.35 1.54; C5 2.61 4.10 1.55; C6 3.77 4.52 1.02; Al(s) -1.48 1.09 0.09; Al(s) 1.87 -1.30 0.01; Ni(s) 1.11 1.25 -0.30; Ni(s) -0.67 -1.41 -0.06; Al(s) 3.71 1.00 0.19; Al(s) 0.07 3.52 0.19; Ni(s) 2.67 3.26 -0.30; Al(s) 1.91 5.82 0.01; Al(s) 5.26 3.43 0.09; Ni(s) 4.45 5.93 -0.06"}}, "run_times": ["a search for a fragment's poses with the learned potential PET-MAD (70 atoms): 720 s on 16 vCPUs (Intel Xeon).", "a search for a step's saddles with the learned potential PET-MAD (70 atoms): 521 s on 16 vCPUs (Intel Xeon).", "rev-vdW-DF2 search for a saddle and its ends in our DFT code, with the learned potential PET-MAD choosing the steps (70 atoms): 344 s on 16 vCPUs (AMD EPYC).", "rev-vdW-DF2 relaxation of a slab in our DFT code (64 atoms): 23 s on 16 vCPUs (AMD EPYC).", "rev-vdW-DF2 single point on a slab in our DFT code, with a search for lower electronic states, 3 runs (64 to 70 atoms): 11 to 148 s each on 16 vCPUs (AMD EPYC).", "r²SCAN+rVV10 single point on a slab in our DFT code, with a search for lower electronic states, 2 runs (64 to 70 atoms): 71 to 126 s each on 16 vCPUs (AMD EPYC).", "optB88-vdW single point on a slab in our DFT code, with a search for lower electronic states, 2 runs (64 to 70 atoms): 18 to 30 s each on 16 vCPUs (AMD EPYC).", "RPBE single point on a slab in our DFT code, with a search for lower electronic states, 2 runs (64 to 70 atoms): 17 to 23 s each on 16 vCPUs (AMD EPYC).", "searches for saddles and their ends with a learned potential, and not DFT (70 atoms): 17 s on one shared H100.", "rev-vdW-DF2 force constants of an adsorbate by finite differences in our DFT code (70 atoms): 373 s on 16 vCPUs (AMD EPYC)."]}